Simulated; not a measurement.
{"formula": "Cu3NiF6", "space_group": "P-1", "property": "magnetic moments under pressure", "method": {"name": "r²SCAN+U (U = 2.4 eV on Ni), from cells of slightly less and more volume with the shape and atoms relaxed, at 0 K", "program": "dft", "known_error": "In our tests of r²SCAN on three strongly magnetic metals, the net moment's fall with pressure was within 12% of the measured one in two of them, but three times too small in YFe₂, and in 29 crystals whose d ln m/d ln V was 1 or more, another meta-GGA found no magnetic order in half, and typically differed by a factor of two in the rest."}, "notes": ["The remaining notes are on the crystal's structure and ground state.", "r²SCAN+U can choose the wrong magnetic order, or give one to a crystal that really has none."], "caution": "The crystal's structure or ground state is in some doubt; see the notes after the results.", "values": {"log_moment_slope_with_log_volume": -0.02, "hydrostatic_bulk_modulus_GPa": 23.9}, "structure": {"cell": {"a": 4.465, "b": 5.649, "c": 5.936, "alpha": 112.75, "beta": 99.4, "gamma": 89.95}, "sites": [["Cu", "1a", 0, 0, 0], ["Cu", "1c", 0, 0.5, 0], ["Cu", "1f", 0.5, 0, 0.5], ["Ni", "1g", 0, 0.5, 0.5], ["F", "2i", 0.2054, 0.1709, 0.3268], ["F", "2i", 0.2272, 0.6964, 0.3529], ["F", "2i", 0.2681, 0.6018, 0.828]], "relaxed_in": "r²SCAN+U (U = 2.4 eV on Ni)", "starting_structure": "a calculated one from the Alexandria database"}, "ground_state": {"method": "r²SCAN+U", "program": "dft", "energy_above_hull_meV_per_atom": 183, "magnetic_order": "antiferromagnetic", "kind_of_order_is_decided_in_this_method": false}, "notes_on_the_results": {"notes": ["With 2% less and more volume (steps of 0.02 in ln V), and the shape and atoms relaxed, in the same magnetic order, the pressure changes by +0.43 and −0.52 GPa, which is a bulk modulus of 23.9 GPa. Each 1% of volume changes a by 1.02%, b by −0.06% and c by 0.11%, and the angles too.", "The integral of the spin density's size, which is 0.31 μB per atom, changes by +0.02% when squeezed and by −0.05% when stretched, so d ln m/d ln V is −0.02.", "The remaining notes are on the crystal's structure and ground state.", "The magnetic order is undecided, since the lowest states are too close to rank with confidence.", "The crystal comes out as a metal with its U, which suits insulators: a U favours moments, and an order of charges or orbitals that would open a gap can be missed."]}, "run_times": {"this_property": ["r²SCAN+U relaxation in a fixed cell, 11 runs (20 atoms, 360 k-points, spin-polarised): from 3.9 min (4 steps) to 5.3 min (5 steps) on 16 vCPUs (AMD EPYC), summing to 48 min."]}}